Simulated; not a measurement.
{"formula": "CoH10As4O16", "space_group": "P-1", "property": "orbital make-up of the electronic states", "method": {"name": "r²SCAN+U+rVV10 (U = 2.3 eV on Co), with Löwdin's projections of the states", "program": "our DFT code", "known_error": "In our tests on eleven compounds of Cr to Ni, VASP's U, which acts on other orbitals than our DFT code's, gave the d states 1 to 9 points more of the valence edge, in one made the lowest empty state another band's, and moved the d states' centre up by up to 0.4 eV and the anion's p down by up to 0.6 in the five where those were compared, while another choice of orbitals often changes a share by 10 to 60% of itself."}, "notes": ["Our DFT code projects the states on free atoms' orbitals, made orthogonal by Löwdin's method, and our own script averages over energy, so counts and shares are approximate.", "A shell's centre is the mean energy of the middle 80% of its filled states, over all its element's atoms, and its marks are the means around their 10% and 90% points. Its count includes its share of the bonds, so a formally empty shell has one too.", "Energies are from the valence-band top, and states are counted down to −12 eV, or −17 for As 4s. A shell may have gaps between its marks, so its centre is a mean and needn't be a level. Weight in a distant band can pull a mark far out, and the centre too.", "The U lowers the filled states of the shell that it acts on and raises the empty ones, so these figures depend on its size.", "The shares of the highest filled and the lowest empty state are means over any states that are degenerate with them. Those within 0.3 eV can differ, since a flatter band nearby can outweigh that state.", "The rest of the states lies in shells that aren't named, such as most elements' outer s, or in no orbital, as between the atoms. Most metals' empty p shells aren't projected on, so their neighbours' counts and shares take in part of that weight.", "The remaining notes are on the crystal's structure and ground state.", "In our tests on oxides, the gap in r²SCAN with a U missed measured ones by 0.5 eV on average, and was about as often too wide as too narrow.", "r²SCAN+U+rVV10 can choose the wrong magnetic order, or give one to a crystal that really has none."], "caution": "Some of these results are doubtful; see the notes after them.", "values": {"filled_shells": {"Co 3d": {"electrons_per_atom": 7.2, "centre_eV": -2.11, "lower_mark_eV": -5.0, "upper_mark_eV": -0.1}, "H 1s": {"electrons_per_atom": 0.3, "centre_eV": -7.7, "lower_mark_eV": -10.4, "upper_mark_eV": -5.0}, "As 4s": {"electrons_per_atom": 0.6, "centre_eV": -10.18, "lower_mark_eV": -10.7, "upper_mark_eV": -7.4}, "As 4p": {"electrons_per_atom": 1.2, "centre_eV": -6.05, "lower_mark_eV": -8.0, "upper_mark_eV": -3.4}, "O 2p": {"electrons_per_atom": 5.0, "centre_eV": -3.83, "lower_mark_eV": -8.0, "upper_mark_eV": -1.7}}, "shares_within_0.3_eV_of_the_valence_band_top_percent": {"Co 3d": 81, "O 2p": 17, "the rest": 1}, "shares_within_0.3_eV_of_the_conduction_band_bottom_percent": {"As 4s": 26, "H 1s": 20, "O 2p": 20, "Co 3d": 1, "As 4p": 1, "the rest": 32}, "shares_of_the_highest_filled_state_percent": {"Co 3d": 80, "O 2p": 18, "As 4p": 1, "the rest": 1}, "shares_of_the_lowest_empty_state_percent": {"As 4s": 26, "H 1s": 22, "O 2p": 18, "the rest": 34}}, "structure": {"cell": {"a": 5.445, "b": 7.295, "c": 8.205, "alpha": 99.9, "beta": 98.53, "gamma": 92.49}, "sites": [["Co", "1a", 0, 0, 0], ["H", "2i", 0.0085, 0.3627, 0.2401], ["H", "2i", 0.2164, 0.1377, 0.5627], ["H", "2i", 0.3509, 0.3249, 0.9562], ["H", "2i", 0.3832, 0.9036, 0.2648], ["H", "2i", 0.4144, 0.4188, 0.3588], ["As", "2i", 0.0407, 0.3251, 0.7453], ["As", "2i", 0.4221, 0.8313, 0.777], ["O", "2i", 0.0924, 0.2299, 0.5476], ["O", "2i", 0.135, 0.817, 0.823], ["O", "2i", 0.1203, 0.4858, 0.2807], ["O", "2i", 0.1197, 0.8261, 0.1744], ["O", "2i", 0.3155, 0.4082, 0.8705], ["O", "2i", 0.3458, 0.1622, 0.0646], ["O", "2i", 0.4322, 0.6456, 0.6182], ["O", "2i", 0.4494, 0.0266, 0.6868]], "relaxed_in": "r²SCAN+U+rVV10 (U = 2.3 eV on Co)", "starting_structure": "a calculated one from the Open Quantum Materials Database"}, "ground_state": {"method": "r²SCAN+U+rVV10", "program": "our DFT code", "energy_above_hull_meV_per_atom": 16, "magnetic_order": "antiferromagnetic"}, "notes_on_the_results": {"notes": ["What a shell has below the lowest energy that is counted, as in the 2s bands of N, O and F, is left out, so its count can be short. That limit may run through a band here, so the marks and centres of H 1s may depend on it.", "The remaining notes are on the crystal's structure and ground state.", "The electrons with a U may settle in several states, and this is the lowest that a search found in this cell."]}, "run_times": {"this_property": ["Our DFT code, r²SCAN+U+rVV10 single point with density of states (62 atoms, 36 k-points, 7×7×7 k-mesh for the density of states, spin-polarised): 13 min on 16 vCPUs (Intel Xeon)."]}}